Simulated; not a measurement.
{"property": "XPS core-level shifts at a defect", "host": "α-Al₂O₃", "formula": "Al2O3", "space_group": "R-3c", "defect": "Na on a site of Al", "symbol": "Na_Al(-2)", "charge": -2, "series": ["Core-level shifts of the host's atoms around a guest on a site of Al in α-Al₂O₃"], "method": "Every value is calculated by DFT, and not measured, in the plane-wave PAW program VASP 6.6.1. The cell has 190 sites, on a lattice from r²SCAN in our DFT code, with one mean-value k-point, a cutoff of 410 eV, a finer grid for the density than usual and the PAW files Al_GW, Na_pv and O. The start is the lowest state of this charge in an earlier search of many sites, shapes and spins, in r²SCAN and HSE06. Its relaxation is in the meta-GGA r²SCAN, as a closed shell. That state's bonds, charges and core levels are used to choose at most three atoms, within 5.5 Å of the defect. On that structure, r²SCAN, the screened hybrid HSE06 and the GGA PBEsol give each one's binding energy as the difference of two total energies (ΔSCF), without and with a whole core hole. Its electron leaves the cell, the valence electrons relax, and the atoms and the other core electrons are held. The hole has no spin, and there is no spin–orbit coupling. Such an energy holds a constant of the PAW file, so only its shift is given, from a reference in the same supercell. Our own code aligns each cell with the perfect one by its far atoms' core levels, and takes out the potential of a charged defect's images, as Kumagai and Oba's point charges (Phys. Rev. B 89, 195205) in the crystal's calculated static permittivity. Bader charges are from critic2, with the smooth valence density summed in the whole density's basins, so they can differ from all-electron ones. The warm-ups start from neutral atoms' density, which in a charged cell draws a harmless warning from VASP's mixer (BRMIX).", "definitions": "A positive shift is to a higher binding energy. It's that between two peaks of one sample, with one Fermi level, in the limit of few defects. A defect that moves the Fermi level also moves all the peaks together, which isn't counted. A charged defect's own potential is counted, with no screening by free carriers or by a nearby defect of the other sign. The initial-state part is from the Kohn–Sham core level in the ground state, and the screening part is the rest, which is negative where the electrons screen the hole better than at the reference. The final state is the one that an SCF with a closed shell reached, and there are no satellites, widths or intensities. Few atoms lie beside a dilute defect, so a shift doesn't show that its peak could be seen. A small v is a vacancy.", "lab_check": "This method missed its lab check, whose mark was a mean miss of 25%. On 36 shifts of a host's atom with one or two known bonds changed, r²SCAN's mean miss was 0.63 eV, or 56% of the measured shifts' mean size (59% in HSE06 and 52% in PBEsol). Of the 34 that were measured at 0.3 eV or more, it gave 33 the right sign and 1 almost no shift, but it gave the smaller shift of Si–H in silicon the wrong sign. All are lines of O, C, Si, Ge or As, so no metal's line was checked, and none was measured at a lone defect in a bulk crystal. They are of the same bond at a surface, at an interface or in a film, where its strain, screening and charge differ. Our shift was too large in 13 of the 14 where our defect was charged (mostly O–H), and too small in 15 of the 22 where it was neutral. On 6 shifts between two forms of a guest, mostly in heavily doped or implanted samples, r²SCAN's mean miss was 2.55 eV (89%), with every sign right. Most of that miss is from two shifts in SiO₂ between forms of opposite charge, which it made about 2.5 times too large.", "known_error": "In our tests in r²SCAN, a cell about twice as large moved 35 shifts at 16 charged defects by a mean 0.02 eV (1.5% of their mean size) and at most 0.08, and 12 shifts at 6 neutral ones by a mean 0.04 eV (6%) and at most 0.15, at a deep defect in silicon. A cutoff of 600 eV with harder PAW files for the light elements moved 20 shifts by a mean 0.01 eV (0.7%). Like atoms' core levels in the perfect cells differ by up to 0.04 eV, and mostly by under 0.01, so a shift of under 0.1 eV means little. Searching 47 defects again, with three times the random moves, found a state that was over 0.1 eV lower at 5 of their 154 stable charges (3%), all in oxides.", "notes": ["Na's own line isn't given, as this defect is the reference for Na's other forms in this crystal.", "In our tests on a few gas molecules, the frozen core of this PAW file for Al put two Al 2p shifts a mean 0.15 eV (12%) off all-electron ΔSCF's in PySCF."], "lines": [{"line": "O 1s", "atom": "O3", "which": "the O whose bonds the defect changes most, or one of several such, which is on or near a site of its own, 2.0 Å from the nearest part of the defect", "neighbours_in_r²SCAN": "3 Al at 1.77 to 1.87 Å and 1 Na at 2.04 Å", "Bader_charge_in_r²SCAN_e": -1.65, "against": "the line of O in the perfect crystal", "shift_eV": {"r²SCAN": -1.75, "HSE06": -1.75, "PBEsol": -1.7}, "agreement_between_methods": "The three methods agree on the sign. They span 0.05 eV, or 3% of their mean size.", "parts_in_r²SCAN_eV": {"initial_state": -1.97, "screening": 0.22}, "alignment_and_images_included_in_r²SCAN_eV": -0.7, "reference_sites_in_r²SCAN": [{"neighbours": "4 Al at 1.86 to 1.97 Å", "Bader_charge_e": -1.68}]}, {"line": "Al 2p", "atom": "Al8", "which": "of the Al at and around the defect, the one with the largest initial-state shift, which is on or near a site of its own, 2.7 Å from the nearest part of the defect", "neighbours_in_r²SCAN": "6 O at 1.89 to 1.93 Å", "Bader_charge_in_r²SCAN_e": 2.52, "against": "the line of Al in the perfect crystal", "shift_eV": {"r²SCAN": -1.14, "HSE06": -1.14, "PBEsol": -1.11}, "agreement_between_methods": "The three methods agree on the sign. They span 0.03 eV, or 3% of their mean size.", "parts_in_r²SCAN_eV": {"initial_state": -1.15, "screening": 0.01}, "alignment_and_images_included_in_r²SCAN_eV": -0.69, "reference_sites_in_r²SCAN": [{"neighbours": "6 O at 1.86 to 1.97 Å", "Bader_charge_e": 2.52}]}], "structure_in_r²SCAN": {"shape": "One Na lies on a 6-fold site of Al, with 6 O at 2.04 to 2.22 Å.", "largest_force_eV_per_Å": 0.02, "nearest_and_most_shifted_atoms": {"columns": "atom, x, y and z (Å from the defect's middle), Bader charge (e), and initial-state shift (eV; Al 2p and O 1s) from its own site in the perfect crystal, or for one of the defect's own atoms from its reference", "rows": ["Na1 0.000 0.000 0.000 +0.82 –", "O2 -1.069 -1.567 0.739 -1.65 -1.97", "O3 1.894 -0.140 0.739 -1.65 -1.97", "O4 -0.822 1.713 0.739 -1.65 -1.97", "O5 -1.543 -0.025 -1.593 -1.66 -1.70", "O6 0.797 -1.322 -1.593 -1.66 -1.70", "O7 0.750 1.354 -1.593 -1.66 -1.70", "Al8 0.001 0.003 -2.686 +2.52 -1.15", "Al9 -2.319 -1.345 -0.637 +2.52 -0.98", "Al10 2.328 -1.333 -0.637 +2.52 -0.99", "Al11 -0.006 2.685 -0.637 +2.52 -0.98", "Al12 -0.009 -2.751 1.518 +2.52 -0.90", "Al13 -2.378 1.388 1.519 +2.52 -0.90", "Al14 2.391 1.370 1.518 +2.52 -0.90", "O15 1.649 -2.644 0.689 -1.69 -0.75", "O16 -3.115 -0.101 0.689 -1.69 -0.75", "O17 3.920 -1.424 0.687 -1.68 -0.99"]}, "primitive_cell_Å": ["-4.7596 0.0000 0.0000", "2.3798 -4.1219 0.0000", "-2.3798 1.3740 4.3321"], "supercell_matrix": [[-2, -3, -1], [0, 2, -1], [3, 0, -1]], "nearest_image_Å": 12.7}, "run_times": ["r²SCAN relaxation in VASP, with core levels and a triplet's single point (190 atoms): 790 s on 16 vCPUs (AMD EPYC).", "r²SCAN relaxation of the perfect cell in VASP, with core levels (190 atoms): 185 s on 16 vCPUs (Intel Xeon).", "r²SCAN single point in VASP, and its Bader charges in critic2, 2 runs (190 atoms): 443 to 463 s each on 16 vCPUs (AMD EPYC).", "r²SCAN single points without a core hole and with each, in VASP, from a semilocal warm-up, 3 runs (190 atoms): 408 to 638 s each on 16 vCPUs (AMD EPYC, Intel Xeon).", "HSE06 single point without a core hole, in VASP, from a semilocal warm-up, 2 runs (190 atoms): 898 to 1,319 s each on 16 vCPUs (AMD EPYC).", "HSE06 single point with a core hole, in VASP, from a semilocal warm-up, 4 runs (190 atoms): 857 to 1,224 s each on 16 vCPUs (AMD EPYC, Intel Xeon).", "PBEsol single points without a core hole and with each, in VASP, from a semilocal warm-up, 3 runs (190 atoms): 172 to 577 s each on 16 vCPUs (AMD EPYC).", "PBEsol single point without a core hole, in VASP, from a semilocal warm-up (190 atoms): 137 s on 16 vCPUs (AMD EPYC)."]}